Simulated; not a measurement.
{"formula": "BiPt3O8", "space_group": "P6_3mc", "property": "lattice thermal conductivity", "of": {"temperature_K": 600}, "method": {"name": "the phonons' Boltzmann equation with three-phonon, four-phonon and isotope scattering but none by electrons, and wave-like tunnelling between branches, on forces from r²SCAN", "program": "The DFT code, phono3py 4.13 and FourPhonon 1.3, with our own scripts for the force constants", "known_error": "In our test on six metals, against the lattice's part in published calculations that have the electrons' scattering, three came within 15% and three were about 2 to 4 times too high, and four carbides and nitrides that we checked for their high values were 4 to 9 times too high."}, "notes": ["The crystal is taken as perfectly ordered, and any mixing of its elements on one kind of site, as in a solid solution, would usually lower the conductivity, and greatly if their masses differ widely.", "The conductivity is a mean over directions, for the perfect lattice as it is at 0 K, whether or not that survives to this temperature.", "The force constants were fitted to the forces in 58 randomly displaced supercells, without the long-range forces of Born charges, which need a gap.", "In r²SCAN the crystal has no gap, or one of under 0.1 eV. Heat that electrons carry, which is most of a good metal's, is left out, and so is their scattering of phonons. In our test, InAs, InSb and black phosphorus, whose calculated gaps are under 0.1 eV, came within 13% of their measured conductivities. Cu, TiC and θ-TaN came within 15% of the lattice's part in published calculations that have that scattering, but W was 4 times as high. Al was about 2 to 3.5 times as high as published even without it. TiN, HfN, TaC and NbC, which were checked for their high values, were 4 to 9 times as high as published lattice parts.", "The strongest bonds set the cubic forces' share, which says little of a loosely held atom.", "The carriers' medians are weighted by the heat that each mode carries, and that of the free path needn't be the product of the other two. These medians follow whichever modes still carry the heat, so more scattering can raise them.", "The carriers' speed along a direction is only its part that way, and the figures that name no direction are of the mean.", "Branches are counted from the lowest at each wavevector.", "The phonons' mesh has 245 wavevectors, and a listed mode's share of the heat is that of all its equivalent wavevectors together. The modes nearest Γ also stand for the longer waves that the mesh misses, so their shares, and those of the lowest frequencies, depend on the mesh.", "Tunnelling between branches is in the conductivity, and is left out of the shares of the heat and of the medians.", "The heat capacity and the diffusivity too are the vibrations' alone.", "The supercells' electrons are smeared by 0.2 eV, which weakens any anomaly that comes from the Fermi surface.", "Wavevectors q are in the reciprocal axes of the conventional cell.", "The vibrations are calculated without spin–orbit coupling, which can shift them with such heavy atoms."], "caution": "The crystal's structure or ground state is in some doubt; see the notes after the results.", "structure": {"cell": {"a": 6.219, "c": 9.694}, "sites": [["Bi", "2b", "1/3", "2/3", 0], ["Pt", "6c", 0.1674, 0.8326, 0.2912], ["O", "2a", 0, 0, 0.1935], ["O", "2b", "1/3", "2/3", 0.3906], ["O", "6c", 0.1463, 0.8537, 0.9027], ["O", "6c", 0.4818, 0.5182, 0.1821]], "relaxed_in": "r²SCAN", "starting_structure": "a calculated one from the Alexandria database"}, "values": {"conductivity_W_per_m_K": 6.8, "conductivity_by_axis_W_per_m_K": {"a": 9.0, "b": 9.0, "c": 2.5}, "isotopically_pure_conductivity_W_per_m_K": 6.9, "conductivity_in_100_nm_grains_W_per_m_K": 4.6, "conductivity_by_axis_within_one_100_nm_grain_W_per_m_K": {"a": 6.2, "b": 6.2, "c": 1.5}, "frequency_below_which_heat_is_carried_in_100_nm_grains_cm-1": {"50%": 65, "90%": 200}, "percent_of_heat_by_the_lowest_three_branches_in_100_nm_grains": 35, "lattice_thermal_diffusivity_mm2_per_s": 2.4, "isochoric_heat_capacity_MJ_per_m3_K": 2.82, "heat_carriers": {"median_free_path_nm": 38, "median_speed_km_per_s": 2.3, "median_lifetime_ps": 15, "percent_of_heat_capacity_that_carries_half_the_heat": 1.1}, "heat_carriers_along_the_best_direction": {"median_speed_km_per_s": 2.0, "median_lifetime_ps": 15, "percent_of_heat_capacity_that_carries_half_the_heat": 0.77}, "heat_carriers_along_the_worst_direction": {"median_speed_km_per_s": 1.1, "median_lifetime_ps": 25, "percent_of_heat_capacity_that_carries_half_the_heat": 0.39}, "frequency_below_which_heat_is_carried_cm-1": {"50%": 49, "90%": 192}, "percent_of_heat_by_frequency_cm-1": {"0 to 25": 13, "25 to 50": 37, "50 to 75": 21, "75 to 100": 9, "100 to 125": 3, "125 to 150": 2, "150 to 175": 3, "175 to 200": 6, "200 to 225": 3, "over 225": 3}, "percent_of_heat_by_branch": {"1": 12, "2": 16, "3": 13, "4": 21, "5": 12, "6": 4, "7 to 72": 22}, "modes_that_carry_the_most_heat": [{"branch": 4, "at": "q = (1/7, 0, 1/5)", "equivalent_wavevectors": 12, "frequency_cm-1": 48, "speed_km_per_s": 4.4, "lifetime_ps": 30, "percent_of_heat": 9.1}, {"branch": 4, "at": "q = (1/7, 0, 0)", "equivalent_wavevectors": 6, "frequency_cm-1": 44, "speed_km_per_s": 4.6, "lifetime_ps": 31, "percent_of_heat": 6.4}, {"branch": 2, "at": "q = (1/7, 0, 0)", "equivalent_wavevectors": 6, "frequency_cm-1": 22, "speed_km_per_s": 2.5, "lifetime_ps": 74, "percent_of_heat": 4.4}, {"branch": 2, "at": "q = (1/7, 0, 1/5)", "equivalent_wavevectors": 12, "frequency_cm-1": 26, "speed_km_per_s": 2.4, "lifetime_ps": 48, "percent_of_heat": 4.2}, {"branch": 1, "at": "q = (1/7, 0, 0)", "equivalent_wavevectors": 6, "frequency_cm-1": 17, "speed_km_per_s": 2.0, "lifetime_ps": 68, "percent_of_heat": 2.8}, {"branch": 5, "at": "q = (1/7, 0, 2/5)", "equivalent_wavevectors": 12, "frequency_cm-1": 56, "speed_km_per_s": 3.7, "lifetime_ps": 16, "percent_of_heat": 2.6}, {"branch": 5, "at": "q = (1/7, 1/7, 1/5)", "equivalent_wavevectors": 12, "frequency_cm-1": 74, "speed_km_per_s": 3.9, "lifetime_ps": 13, "percent_of_heat": 2.5}, {"branch": 1, "at": "q = (1/7, 0, 1/5)", "equivalent_wavevectors": 12, "frequency_cm-1": 21, "speed_km_per_s": 1.8, "lifetime_ps": 47, "percent_of_heat": 2.2}], "heat_capacity_weighted_anharmonic_linewidth_percent_of_frequency": 1.8, "cubic_forces_at_classical_thermal_displacements_percent_of_harmonic": 17, "four_phonon_percent_of_heat_carrying_phonons_scattering": 6, "tunnelling_percent_of_conductivity": 7}, "ground_state": {"method": "r²SCAN", "program": "dft", "energy_above_hull_meV_per_atom": 83, "magnetic_order": "none"}, "notes_on_the_results": {"notes": ["The conductivity would be 6% higher without four-phonon scattering, and 1% lower in the relaxation-time approximation.", "Our own correction for the longest sound waves, which phono3py's mesh samples poorly, gives 13% of the conductivity.", "The grains' walls are taken to scatter every phonon. The conductivity in grains includes 0.50 W/(m K) of tunnelling, which was calculated again with the walls' scattering added to the modes' widths. The values by axis within one grain include tunnelling.", "Tunnelling isn't calculated again for the mean values without four-phonon scattering and with one isotope of each element, but is held at 0.50 W/(m K).", "By the fitted force constants, the lowest optical mode at Γ is 45 cm⁻¹, moving the atoms mostly along c, with 78% of its kinetic energy on Pt and 20% on O; and the lowest mode of the waves that double the cell, at A, is 32 cm⁻¹, moving the atoms mostly perpendicular to c, with 63% of its kinetic energy on Pt, 23% on Bi and 14% on O. Under 40 cm⁻¹ the fit can be off by tens of cm⁻¹, and can hide a weak instability. A mode can be low because its atoms are heavy, so these shares needn't show which atom is held most loosely. But a separate calculation by frozen waves gave 29 cm⁻¹ for the lowest optical mode at Γ. So at least one of the two calculations is off there, and the conductivity may be too.", "A separate calculation of its harmonic spectrum, by frozen waves, found no imaginary mode at its own wavevectors.", "The remaining notes are on the crystal's structure and ground state.", "The ground state's bands, in r²SCAN, touch or overlap only slightly, and that functional can close a real gap."]}, "run_times": {"this_property": ["Drawing of randomly displaced supercells: 2 s on 4 vCPUs (AMD EPYC).", "r²SCAN single point, 62 runs: from 32 s (72 atoms, 24 k-points) to 4.7 min (120 atoms, 18 k-points) on 16 vCPUs, summing to 81 min.", "phono3py and FourPhonon, phonon Boltzmann transport with three-phonon scattering and randomly sampled four-phonon processes, after a fit of force constants to given forces (24 atoms, 245 three-phonon q-points): 4.0 min on 16 vCPUs (AMD EPYC).", "Together these used 23 vCPU-hours."]}}